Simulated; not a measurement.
{"material": "amorphous SiO₂/largely crystalline HfO₂ with an oxide layer of 75% Pb and 25% Sr", "family": "dipole layers between amorphous silica and largely crystalline hafnia", "design": {"dopant": "Pb", "codopant": "Sr", "share": 25}, "added_cations_1e14_per_cm2": {"Pb": 5.44, "Sr": 1.81}, "method": "Learned potentials made this structure. NEP89 quenched the two films, and PET-MAD relaxed them, and then, with every mass set to 25 u, melted the middle of the stack at 5000 K, held it at 3200 K for 4.5 ps, cooled it to 1400 K in 9 ps and then to 100 K, and relaxed it. r²SCAN at 500 eV (PAW, Γ point, dipole correction) then relaxed it for up to 12 steps, towards 0.12 eV/Å. Atoms tagged 0 stayed where the potentials put them, and those tagged 2 moved as one body. The undoped stacks' and crystalline oxides' values were calculated beforehand in the DFT code, with the same PAW files. A threshold shift is the vacuum step of a blank, which is the same stack with a layer of HfO₂, less this stack's.", "check_against_measurements": "This method missed its check: for six elements, differences between mean shifts were 0.32 V off, where 0.25 was allowed and predicting no change gives 0.44. That supports a large change's direction, and not its size. The other quantities are unchecked. No measured shift was compared for Pb. Measured with Sr alone, in other stacks: the most negative of five caps of unknown dose (Kirsch et al., Applied Physics Letters, 2008), whose shifts were 0.25 to 0.6 V in size (Sivasubramani et al., VLSI Symposium 2007).", "limits": "There is no silicon channel, gate metal or fixed charge, and the layer was put at the interface by hand. The potentials have no explicit long-range electrostatics. PET-MAD's energies favour large dipoles more than r²SCAN's do, so it probably exaggerates differences between layers. The slab's free faces can set its gap. The melt's height is fixed by an assumed volume for each oxide, which the added thickness mostly repeats.", "note": "This is one small glass. Its step scatters from glass to glass by 0.6 to 1.2 V, depending on the layer, so only the mean of many is a prediction. A state's shares are as the DFT code divides it among the atoms, and another division would give other shares.", "zero_of_the_shifts": "The blank only adds HfO₂ to HfO₂, which should shift nothing, yet its vacuum step lies 0.26 ± 0.05 V from that of the stack with no layer, for an unknown cause. So the zero of these shifts is unsure by about that much, and those from the blank were mostly more negative than the measured ones.", "threshold_shift_of_all_cells_V": {"mean": -1.01, "standard_error": 0.082, "cells": 128, "mean_from_the_stack_with_no_layer": -0.745}, "r2SCAN": {"vacuum_step_hafnia_less_silica_eV": -1.533, "slab_gap_eV": 3.061, "highest_filled_state_shares": {"Si": 0.04, "O": 0.94, "Hf": 0.0, "Pb": 0.01, "Sr": 0.02}, "lowest_empty_state_shares": {"Si": 0.01, "O": 0.39, "Hf": 0.04, "Pb": 0.56, "Sr": 0.01}, "threshold_shift_V": 0.053, "largest_force_left_eV_per_angstrom": 0.085, "dopants": {"Pb": {"effective_coordination_number": 3.83, "oxygen_bond_angstrom": 2.38, "share_of_its_oxygens_on_Si": 0.58, "share_of_its_oxygens_on_Hf": 0.68}, "Sr": {"effective_coordination_number": 5.2, "oxygen_bond_angstrom": 2.484, "share_of_its_oxygens_on_Si": 0.55, "share_of_its_oxygens_on_Hf": 0.55}}, "Si_O_Si_bridges": 41, "oxygens_on_one_Si": 14, "O_O_bonds": 0}, "structure_from_the_learned_potentials": {"cell_angstrom": [10.5, 10.5, 30.0], "elements": "Si O Si O O O O O O Si O O Si O O O Si O O O Si O O O Si O O O O O Si O Si Si Si Si Si Si O O O O O Si Si O O O Si O O Si O Si Si O O Si O Si O O O O Si O O O O O Si O O Hf O O O O O O O O Hf Hf O Hf O O Hf O O O O O O O O O Hf Hf Hf Hf Hf Hf Hf O Hf O O O O O Hf Hf Hf Hf O O O Hf O O O Hf O O O Hf O O O O O Hf Hf O O O O Hf O Hf O O Pb O O Sr O Pb O O O Pb O Sr O Pb Pb Pb", "tags": "0010100110000100011111110000010100001110001101101101011001100100011011102112212211121121212121122212121112211112112122112222112222121221121212211111111111111111", "positions_angstrom": [[4.132, 8.754, 6.164], [2.688, 8.373, 5.463], [0.48, 0.064, 13.604], [7.721, 10.191, 6.526], [2.768, 4.328, 16.294], [3.812, 10.216, 6.772], [1.936, 1.716, 6.283], [3.76, 3.421, 10.173], [2.109, 0.134, 13.591], [5.612, 3.394, 6.876], [0.353, 2.418, 8.373], [10.269, 0.332, 6.879], [8.254, 7.881, 8.7], [9.395, 2.788, 10.571], [8.756, 3.938, 8.135], [3.432, 5.638, 8.583], [9.342, 2.672, 8.966], [1.436, 2.481, 10.735], [0.815, 6.111, 16.683], [5.836, 2.103, 10.893], [4.578, 8.441, 11.117], [1.313, 5.286, 14.226], [4.832, 0.594, 13.04], [1.448, 6.486, 10.293], [0.407, 1.832, 6.834], [3.043, 1.366, 8.552], [9.001, 9.326, 8.683], [4.945, 4.82, 6.453], [0.233, 7.231, 5.784], [10.358, 9.074, 13.387], [9.237, 6.753, 6.223], [3.632, 7.941, 9.926], [8.638, 3.799, 6.508], [2.546, 6.866, 9.208], [3.883, 5.871, 7.028], [1.753, 7.31, 6.31], [2.031, 5.639, 15.661], [6.706, 4.862, 19.918], [3.745, 8.789, 12.51], [9.83, 2.774, 6.007], [2.514, 5.866, 6.132], [5.71, 3.415, 8.481], [0.018, 3.744, 12.7], [0.102, 2.505, 11.644], [7.04, 8.724, 6.306], [3.172, 6.8, 15.633], [10.452, 1.132, 12.488], [8.46, 1.379, 8.488], [5.38, 3.484, 10.05], [5.439, 9.832, 10.804], [4.424, 7.41, 7.052], [6.853, 6.248, 11.047], [5.634, 8.903, 5.502], [10.472, 4.302, 14.241], [4.987, 0.788, 11.406], [9.16, 6.843, 7.846], [8.917, 5.226, 5.795], [2.835, 2.089, 10.024], [7.874, 7.143, 10.079], [3.354, 1.25, 6.984], [6.888, 8.104, 7.828], [7.882, 5.836, 12.197], [7.098, 3.296, 6.211], [4.581, 2.198, 6.472], [8.854, 0.055, 7.638], [4.031, 9.639, 15.078], [3.433, 0.947, 10.993], [1.863, 7.658, 7.93], [6.098, 4.855, 10.563], [9.23, 5.321, 14.469], [3.625, 10.06, 13.561], [8.114, 7.74, 5.56], [9.247, 1.487, 24.483], [6.947, 1.672, 18.817], [2.959, 5.12, 20.849], [6.438, 1.484, 24.533], [9.248, 4.989, 24.481], [9.938, 3.177, 18.363], [1.508, 3.236, 22.722], [4.004, 8.485, 24.484], [0.032, 5.164, 20.291], [8.009, 5.112, 20.849], [6.584, 1.525, 15.451], [0.042, 10.234, 24.11], [10.41, 0.447, 15.135], [3.829, 3.217, 20.421], [3.998, 1.492, 24.479], [3.51, 6.847, 18.525], [7.876, 1.486, 23.01], [5.459, 8.601, 20.057], [4.04, 6.735, 22.524], [4.054, 3.585, 18.466], [9.254, 8.488, 24.484], [4.838, 2.554, 15.176], [5.366, 1.449, 20.091], [3.996, 4.989, 24.485], [6.437, 4.985, 24.535], [4.033, 3.243, 22.524], [3.73, 2.544, 16.787], [5.292, 6.736, 24.11], [7.039, 8.235, 18.846], [2.627, 4.987, 23.008], [10.055, 3.152, 20.414], [9.591, 6.941, 20.444], [4.258, 6.802, 20.428], [6.758, 3.236, 22.721], [0.045, 6.736, 24.106], [0.109, 8.61, 20.189], [5.518, 1.464, 17.339], [8.289, 1.715, 20.527], [7.588, 2.725, 14.306], [9.284, 3.235, 22.527], [10.157, 1.787, 16.827], [1.634, 1.077, 19.201], [7.875, 4.986, 23.01], [4.26, 10.18, 20.446], [9.287, 10.234, 22.526], [1.189, 4.987, 24.531], [8.098, 8.444, 20.855], [9.365, 10.219, 20.242], [1.188, 1.485, 24.537], [6.445, 8.488, 24.536], [6.762, 10.235, 22.718], [5.288, 3.236, 24.108], [7.027, 3.733, 18.813], [5.373, 4.597, 20.773], [6.763, 6.737, 22.723], [5.295, 10.234, 24.108], [1.512, 10.236, 22.722], [4.038, 10.233, 22.527], [8.715, 7.059, 18.609], [9.288, 6.738, 22.524], [8.117, 1.679, 16.912], [2.631, 8.487, 23.01], [2.624, 1.487, 23.011], [2.961, 1.321, 20.92], [0.241, 1.202, 20.712], [1.514, 6.738, 22.716], [7.71, 10.169, 18.888], [0.038, 3.235, 24.11], [10.385, 0.328, 18.342], [7.88, 8.486, 23.011], [1.195, 8.485, 24.533], [3.091, 8.418, 20.934], [5.834, 8.346, 14.849], [6.11, 8.025, 17.077], [1.878, 1.724, 17.222], [10.402, 6.703, 11.997], [7.18, 10.138, 14.941], [2.558, 8.569, 17.108], [5.666, 7.275, 11.488], [6.166, 6.294, 19.268], [3.128, 10.255, 18.814], [9.136, 9.069, 15.375], [0.014, 3.267, 15.467], [1.797, 5.068, 18.656], [1.69, 3.03, 19.773], [9.178, 5.218, 17.064], [4.971, 5.857, 17.069], [7.043, 4.773, 14.026]]}, "structure_after_r2SCAN": {"cell_angstrom": [10.5, 10.5, 30.0], "elements": "Si O Si O O O O O O Si O O Si O O O Si O O O Si O O O Si O O O O O Si O Si Si Si Si Si Si O O O O O Si Si O O O Si O O Si O Si Si O O Si O Si O O O O Si O O O O O Si O O Hf O O O O O O O O Hf Hf O Hf O O Hf O O O O O O O O O Hf Hf Hf Hf Hf Hf Hf O Hf O O O O O Hf Hf Hf Hf O O O Hf O O O Hf O O O Hf O O O O O Hf Hf O O O O Hf O Hf O O Pb O O Sr O Pb O O O Pb O Sr O Pb Pb Pb", "tags": "0010100110000100011111110000010100001110001101101101011001100100011011102112212211121121212121122212121112211112112122112222112222121221121212211111111111111111", "positions_angstrom": [[4.132, 8.754, 6.164], [2.688, 8.373, 5.463], [0.753, -0.021, 13.452], [7.721, 10.191, 6.526], [3.445, 4.205, 15.996], [3.812, 10.216, 6.772], [1.936, 1.716, 6.283], [3.897, 3.344, 10.274], [2.377, 0.088, 13.447], [5.612, 3.394, 6.876], [0.353, 2.418, 8.373], [10.269, 0.332, 6.879], [8.254, 7.881, 8.7], [9.469, 2.745, 10.574], [8.756, 3.938, 8.135], [3.432, 5.638, 8.583], [9.342, 2.672, 8.966], [1.543, 2.36, 10.654], [1.491, 5.98, 16.471], [6.007, 1.963, 10.777], [4.678, 8.331, 11.051], [1.902, 5.163, 13.999], [5.075, 0.467, 12.927], [1.464, 6.477, 10.285], [0.407, 1.832, 6.834], [3.043, 1.366, 8.552], [9.001, 9.326, 8.683], [4.945, 4.82, 6.453], [0.233, 7.231, 5.784], [10.636, 8.989, 13.27], [9.237, 6.753, 6.223], [3.662, 7.918, 9.893], [8.638, 3.799, 6.508], [2.546, 6.866, 9.208], [3.883, 5.871, 7.028], [1.753, 7.31, 6.31], [2.673, 5.518, 15.403], [7.441, 4.709, 19.634], [3.921, 8.678, 12.472], [9.83, 2.774, 6.007], [2.514, 5.866, 6.132], [5.71, 3.415, 8.481], [0.336, 3.696, 12.571], [0.235, 2.432, 11.571], [7.04, 8.724, 6.306], [3.793, 6.705, 15.386], [10.62, 1.045, 12.398], [8.46, 1.379, 8.488], [5.506, 3.394, 10.065], [5.577, 9.686, 10.696], [4.424, 7.41, 7.052], [6.958, 6.162, 11.035], [5.634, 8.903, 5.502], [11.001, 4.285, 14.07], [5.162, 0.654, 11.296], [9.16, 6.843, 7.846], [8.917, 5.226, 5.795], [2.97, 2.022, 10.039], [7.904, 7.114, 10.063], [3.354, 1.25, 6.984], [6.888, 8.104, 7.828], [8.029, 5.87, 12.19], [7.098, 3.296, 6.211], [4.581, 2.198, 6.472], [8.854, 0.055, 7.638], [4.319, 9.582, 14.999], [3.602, 0.834, 10.927], [1.863, 7.658, 7.93], [6.298, 4.71, 10.608], [9.81, 5.371, 14.305], [3.87, 9.968, 13.487], [8.114, 7.74, 5.56], [10.017, 1.329, 24.2], [7.671, 1.533, 18.553], [3.719, 4.966, 20.564], [7.208, 1.327, 24.251], [10.018, 4.831, 24.198], [10.624, 3.051, 18.157], [2.278, 3.078, 22.439], [4.773, 8.328, 24.202], [0.78, 5.045, 20.021], [8.749, 4.954, 20.561], [7.271, 1.471, 15.228], [0.812, 10.076, 23.827], [10.792, 0.352, 14.999], [4.581, 3.056, 20.139], [4.768, 1.334, 24.196], [4.176, 6.725, 18.271], [8.645, 1.329, 22.728], [6.184, 8.461, 19.775], [4.809, 6.577, 22.242], [4.732, 3.443, 18.182], [10.023, 8.33, 24.201], [5.551, 2.53, 14.916], [6.085, 1.294, 19.807], [4.765, 4.832, 24.202], [7.207, 4.827, 24.252], [4.802, 3.085, 22.242], [4.415, 2.416, 16.501], [6.062, 6.578, 23.827], [7.752, 8.092, 18.569], [3.396, 4.829, 22.726], [10.817, 3.017, 20.182], [10.347, 6.812, 20.167], [4.974, 6.66, 20.147], [7.528, 3.078, 22.438], [0.814, 6.578, 23.823], [0.852, 8.48, 19.891], [6.193, 1.363, 17.074], [9.0, 1.548, 20.272], [8.261, 2.707, 14.095], [10.054, 3.077, 22.244], [10.832, 1.696, 16.607], [2.336, 0.93, 18.929], [8.644, 4.829, 22.727], [4.97, 10.029, 20.151], [10.057, 10.077, 22.243], [1.958, 4.829, 24.249], [8.842, 8.297, 20.575], [10.084, 10.075, 19.963], [1.957, 1.327, 24.255], [7.214, 8.33, 24.253], [7.531, 10.077, 22.435], [6.057, 3.079, 23.825], [7.758, 3.602, 18.505], [6.136, 4.387, 20.496], [7.533, 6.58, 22.441], [6.065, 10.077, 23.826], [2.281, 10.079, 22.439], [4.807, 10.075, 22.244], [9.435, 6.927, 18.343], [10.057, 6.58, 22.241], [8.787, 1.56, 16.687], [3.4, 8.33, 22.728], [3.394, 1.329, 22.728], [3.692, 1.162, 20.636], [0.961, 1.042, 20.453], [2.284, 6.58, 22.433], [8.422, 10.021, 18.595], [0.808, 3.077, 23.828], [11.078, 0.198, 18.085], [8.649, 8.329, 22.729], [1.964, 8.327, 24.25], [3.826, 8.268, 20.654], [6.189, 8.326, 14.613], [6.837, 7.889, 16.788], [2.535, 1.635, 16.964], [10.478, 6.738, 11.99], [7.648, 10.06, 14.707], [2.986, 8.368, 16.94], [5.705, 7.118, 11.42], [6.881, 6.146, 19.011], [3.81, 10.095, 18.529], [9.52, 8.98, 15.344], [0.565, 3.234, 15.288], [2.514, 4.873, 18.379], [2.401, 2.873, 19.543], [9.804, 5.076, 16.888], [5.616, 5.751, 16.807], [7.556, 4.707, 14.04]]}, "run_times": ["melt and quench of 2 cells with the learned potential PET-MAD, 64 runs (160 atoms): 2,044 to 4,398 s each on 4 vCPUs (AMD EPYC, Intel Xeon).", "r²SCAN relaxation, 128 runs (160 atoms): 132 to 1,260 s each on 16 vCPUs (AMD EPYC, Intel Xeon).", "HSE06 single point, 4 runs (160 atoms): 402 to 963 s each on 16 vCPUs (AMD EPYC, Intel Xeon)."]}